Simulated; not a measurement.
{"material": "amorphous SiO₂/largely crystalline HfO₂ with an oxide layer of 50% Be and 50% Ce", "family": "dipole layers between amorphous silica and largely crystalline hafnia", "design": {"dopant": "Be", "codopant": "Ce", "share": 50}, "added_cations_1e14_per_cm2": {"Be": 3.63, "Ce": 3.63}, "method": "Learned potentials made this structure. NEP89 quenched the two films, and PET-MAD relaxed them, and then, with every mass set to 25 u, melted the middle of the stack at 5000 K, held it at 3200 K for 4.5 ps, cooled it to 1400 K in 9 ps and then to 100 K, and relaxed it. r²SCAN at 500 eV (PAW, Γ point, dipole correction) then relaxed it for up to 12 steps, towards 0.12 eV/Å. Atoms tagged 0 stayed where the potentials put them, and those tagged 2 moved as one body. The undoped stacks' and crystalline oxides' values were calculated beforehand in the DFT code, with the same PAW files. A threshold shift is the vacuum step of a blank, which is the same stack with a layer of HfO₂, less this stack's.", "check_against_measurements": "This method missed its check: for six elements, differences between mean shifts were 0.32 V off, where 0.25 was allowed and predicting no change gives 0.44. That supports a large change's direction, and not its size. The other quantities are unchecked. No measured shift was compared for Be. No measured shift was compared for Ce.", "limits": "There is no silicon channel, gate metal or fixed charge, and the layer was put at the interface by hand. The potentials have no explicit long-range electrostatics. PET-MAD's energies favour large dipoles more than r²SCAN's do, so it probably exaggerates differences between layers. The slab's free faces can set its gap. The melt's height is fixed by an assumed volume for each oxide, which the added thickness mostly repeats.", "note": "This is one small glass. Its step scatters from glass to glass by 0.6 to 1.2 V, depending on the layer, so only the mean of many is a prediction. A state's shares are as the DFT code divides it among the atoms, and another division would give other shares.", "zero_of_the_shifts": "The blank only adds HfO₂ to HfO₂, which should shift nothing, yet its vacuum step lies 0.26 ± 0.05 V from that of the stack with no layer, for an unknown cause. So the zero of these shifts is unsure by about that much, and those from the blank were mostly more negative than the measured ones.", "threshold_shift_of_all_cells_V": {"mean": -0.338, "standard_error": 0.061, "cells": 125, "mean_from_the_stack_with_no_layer": -0.088}, "r2SCAN": {"vacuum_step_hafnia_less_silica_eV": -0.564, "slab_gap_eV": 0.861, "highest_filled_state_shares": {"O": 0.95, "Si": 0.0, "Hf": 0.05, "Be": 0.0, "Ce": 0.0}, "lowest_empty_state_shares": {"O": 0.03, "Si": 0.0, "Hf": 0.0, "Be": 0.0, "Ce": 0.97}, "threshold_shift_V": -0.93, "largest_force_left_eV_per_angstrom": 0.094, "dopants": {"Be": {"effective_coordination_number": 3.57, "oxygen_bond_angstrom": 1.622, "share_of_its_oxygens_on_Si": 0.15, "share_of_its_oxygens_on_Hf": 0.92}, "Ce": {"effective_coordination_number": 3.72, "oxygen_bond_angstrom": 2.163, "share_of_its_oxygens_on_Si": 0.56, "share_of_its_oxygens_on_Hf": 0.62}}, "Si_O_Si_bridges": 38, "oxygens_on_one_Si": 20, "O_O_bonds": 0}, "HSE06_on_that_structure": {"vacuum_step_hafnia_less_silica_eV": -0.579, "slab_gap_eV": 2.331}, "structure_from_the_learned_potentials": {"cell_angstrom": [10.5, 10.5, 29.0], "elements": "O Si Si O O Si Si O O Si O O Si O O O O O Si O O O O O O O O O Si O O Si O O O Si Si O O O Si O O O Si O O Si O O Si Si Si O Si O O O O Si O O Si Si Si O Si Si O O O O Hf Hf O Hf Hf O O O Hf Hf O O O O O O O O O O Hf O O O Hf Hf Hf O O O O O O Hf O Hf O O O O O O O O O Hf Hf Hf O O O Hf O O O Hf O O Hf Hf Hf O O Hf O O Hf O O Hf O Hf O O Be O O O Ce O Ce Be Be O Ce O Be O O O O Ce", "tags": "10001011111010010011000010101010111011110000100001011100011010100010011012111211221212221212222112122111222112121122222121111112121121222211112211111111111111111111", "positions_angstrom": [[0.564, 7.907, 9.78], [2.773, 7.508, 6.247], [5.548, 6.995, 7.051], [3.584, 1.217, 7.992], [2.733, 1.424, 10.466], [3.217, 6.475, 8.757], [10.246, 6.558, 10.235], [7.56, 7.157, 13.074], [4.259, 9.903, 9.63], [4.222, 8.579, 10.632], [7.69, 2.591, 9.402], [2.497, 7.604, 7.846], [1.974, 1.99, 11.752], [8.548, 8.969, 6.089], [0.393, 4.509, 6.825], [10.224, 8.853, 12.465], [6.854, 7.806, 7.563], [10.115, 5.268, 9.188], [4.0, 1.014, 9.527], [6.535, 4.317, 13.289], [9.142, 8.653, 8.659], [6.147, 5.694, 6.289], [2.276, 0.732, 5.859], [8.913, 0.657, 7.626], [7.333, 1.904, 13.829], [10.33, 0.14, 5.482], [1.164, 0.687, 12.402], [8.212, 4.478, 7.533], [10.378, 10.339, 11.894], [4.796, 1.503, 5.709], [9.003, 0.634, 12.253], [2.027, 4.667, 6.779], [3.29, 7.256, 10.22], [10.45, 10.43, 10.252], [5.149, 2.088, 9.991], [0.05, 9.358, 9.08], [6.183, 3.288, 9.561], [3.793, 9.249, 12.027], [5.763, 8.046, 10.758], [8.186, 2.542, 19.045], [6.69, 4.342, 6.99], [7.545, 0.778, 5.366], [4.416, 7.71, 6.095], [2.776, 3.269, 6.369], [7.066, 3.36, 14.47], [5.593, 3.934, 8.132], [2.401, 5.958, 5.811], [9.656, 5.201, 7.641], [9.346, 6.672, 7.03], [8.705, 6.824, 10.706], [8.824, 0.057, 6.094], [8.139, 5.276, 15.969], [0.305, 4.432, 12.166], [9.204, 4.355, 12.168], [1.202, 10.078, 6.187], [2.55, 5.073, 8.267], [4.798, 6.534, 8.411], [0.968, 3.186, 11.353], [1.776, 6.255, 15.707], [6.364, 1.635, 6.122], [6.404, 4.526, 10.552], [6.475, 1.238, 7.705], [8.036, 0.516, 13.574], [3.366, 1.736, 6.476], [7.773, 1.135, 8.688], [0.888, 9.844, 7.777], [0.414, 3.26, 17.363], [8.456, 7.984, 7.355], [6.737, 3.186, 5.878], [7.036, 8.3, 17.14], [7.54, 10.488, 9.816], [1.851, 8.677, 5.593], [4.302, 3.632, 19.361], [4.544, 2.199, 23.209], [3.899, 4.836, 15.109], [8.092, 4.451, 19.434], [4.616, 9.23, 19.516], [2.792, 1.05, 23.633], [1.716, 3.157, 16.469], [8.856, 10.237, 17.654], [2.79, 10.116, 22.105], [6.296, 10.115, 22.104], [2.766, 9.845, 20.07], [4.543, 3.452, 21.627], [2.576, 4.436, 19.942], [6.295, 8.742, 23.574], [9.794, 8.741, 23.585], [8.054, 8.704, 21.622], [6.757, 6.154, 15.638], [2.791, 6.303, 23.634], [6.481, 9.82, 19.847], [4.543, 0.727, 21.818], [9.791, 4.861, 22.11], [8.043, 5.98, 21.814], [6.294, 1.05, 23.632], [1.724, 0.495, 15.442], [0.388, 6.757, 17.127], [4.543, 7.449, 23.206], [1.04, 9.038, 19.36], [1.035, 8.703, 21.622], [8.046, 3.454, 21.625], [10.432, 4.79, 17.404], [8.884, 10.43, 14.817], [3.844, 9.571, 17.705], [1.042, 0.73, 21.816], [2.79, 4.862, 22.112], [4.542, 5.977, 21.819], [3.207, 0.856, 16.926], [6.138, 4.519, 19.974], [6.295, 3.491, 23.58], [3.904, 2.376, 15.75], [8.045, 0.73, 21.813], [6.206, 3.343, 15.776], [4.264, 7.111, 16.47], [1.042, 3.452, 21.63], [2.789, 8.742, 23.573], [6.293, 6.302, 23.632], [8.045, 2.197, 23.207], [6.293, 4.863, 22.109], [5.913, 6.371, 17.653], [4.544, 8.702, 21.622], [0.109, 8.472, 15.866], [3.901, 1.889, 18.551], [8.062, 8.648, 19.002], [6.991, 9.808, 13.234], [9.773, 10.067, 20.01], [9.976, 4.738, 20.067], [8.045, 7.449, 23.205], [2.294, 8.264, 13.929], [9.789, 3.489, 23.583], [10.404, 10.431, 16.188], [9.572, 1.239, 18.796], [1.04, 7.45, 23.206], [4.791, 4.565, 17.637], [9.79, 6.298, 23.634], [9.793, 10.111, 22.107], [9.793, 1.046, 23.634], [1.041, 5.978, 21.818], [2.563, 3.506, 14.715], [7.306, 6.834, 19.183], [1.052, 0.038, 17.991], [7.518, 5.356, 11.976], [2.793, 3.492, 23.585], [1.042, 2.196, 23.212], [8.49, 4.05, 14.989], [9.256, 6.451, 15.701], [3.36, 6.156, 15.726], [9.954, 2.014, 16.858], [4.59, 7.407, 18.882], [9.955, 7.784, 18.683], [7.611, 8.842, 11.211], [7.743, 4.974, 17.512], [3.278, 10.313, 13.784], [4.801, 3.744, 16.151], [0.976, 3.862, 20.043], [2.92, 2.33, 13.023], [0.726, 7.216, 13.906], [0.633, 2.731, 18.922], [3.522, 7.931, 17.576], [1.058, 4.558, 13.596], [4.353, 10.339, 15.389], [1.968, 7.699, 18.098], [0.619, 5.931, 11.495], [7.506, 8.18, 15.048]]}, "structure_after_r2SCAN": {"cell_angstrom": [10.5, 10.5, 29.0], "elements": "O Si Si O O Si Si O O Si O O Si O O O O O Si O O O O O O O O O Si O O Si O O O Si Si O O O Si O O O Si O O Si O O Si Si Si O Si O O O O Si O O Si Si Si O Si Si O O O O Hf Hf O Hf Hf O O O Hf Hf O O O O O O O O O O Hf O O O Hf Hf Hf O O O O O O Hf O Hf O O O O O O O O O Hf Hf Hf O O O Hf O O O Hf O O Hf Hf Hf O O Hf O O Hf O O Hf O Hf O O Be O O O Ce O Ce Be Be O Ce O Be O O O O Ce", "tags": "10001011111010010011000010101010111011110000100001011100011010100010011012111211221212221212222112122111222112121122222121111112121121222211112211111111111111111111", "positions_angstrom": [[0.549, 7.909, 9.804], [2.773, 7.508, 6.247], [5.548, 6.995, 7.051], [3.584, 1.217, 7.992], [2.698, 1.441, 10.471], [3.217, 6.475, 8.757], [10.219, 6.553, 10.244], [7.427, 7.201, 13.073], [4.203, 9.9, 9.685], [4.221, 8.55, 10.66], [7.68, 2.591, 9.402], [2.497, 7.604, 7.846], [1.901, 1.984, 11.746], [8.548, 8.969, 6.089], [0.393, 4.509, 6.825], [10.008, 8.884, 12.385], [6.854, 7.806, 7.563], [10.115, 5.268, 9.188], [3.97, 1.012, 9.537], [6.457, 4.334, 13.284], [9.142, 8.653, 8.659], [6.147, 5.694, 6.289], [2.276, 0.732, 5.859], [8.913, 0.657, 7.626], [7.332, 1.964, 13.929], [10.33, 0.14, 5.482], [1.096, 0.657, 12.368], [8.212, 4.478, 7.533], [10.272, 10.376, 11.861], [4.796, 1.503, 5.709], [8.938, 0.719, 12.262], [2.027, 4.667, 6.779], [3.278, 7.236, 10.228], [10.391, 10.459, 10.222], [5.137, 2.068, 9.996], [0.05, 9.358, 9.08], [6.166, 3.274, 9.557], [3.862, 9.149, 12.101], [5.773, 8.017, 10.696], [7.904, 2.515, 19.033], [6.69, 4.342, 6.99], [7.545, 0.778, 5.366], [4.416, 7.71, 6.095], [2.776, 3.269, 6.369], [6.968, 3.428, 14.519], [5.593, 3.934, 8.132], [2.401, 5.958, 5.811], [9.656, 5.201, 7.641], [9.346, 6.672, 7.03], [8.679, 6.818, 10.723], [8.824, 0.057, 6.094], [7.925, 5.396, 16.048], [0.217, 4.418, 12.177], [9.112, 4.386, 12.184], [1.202, 10.078, 6.187], [2.55, 5.073, 8.267], [4.798, 6.534, 8.411], [0.868, 3.164, 11.355], [1.552, 6.32, 15.68], [6.364, 1.635, 6.122], [6.363, 4.516, 10.548], [6.475, 1.238, 7.705], [7.943, 0.555, 13.565], [3.366, 1.736, 6.476], [7.773, 1.135, 8.688], [0.888, 9.844, 7.777], [0.202, 3.322, 17.325], [8.456, 7.984, 7.355], [6.737, 3.186, 5.878], [6.738, 8.432, 17.09], [7.535, 10.493, 9.816], [1.851, 8.677, 5.593], [4.023, 3.699, 19.377], [4.266, 2.313, 23.197], [3.687, 4.856, 15.121], [7.821, 4.387, 19.473], [4.35, 9.288, 19.526], [2.515, 1.165, 23.621], [1.56, 3.191, 16.512], [8.658, 10.287, 17.58], [2.513, 10.231, 22.094], [6.019, 10.229, 22.092], [2.502, 9.933, 20.056], [4.266, 3.566, 21.615], [2.293, 4.51, 19.907], [6.018, 8.856, 23.562], [9.516, 8.856, 23.573], [7.777, 8.818, 21.61], [6.509, 6.209, 15.679], [2.514, 6.418, 23.622], [6.203, 9.929, 19.817], [4.266, 0.842, 21.806], [9.514, 4.976, 22.098], [7.766, 6.094, 21.802], [6.017, 1.164, 23.62], [1.562, 0.578, 15.415], [0.16, 6.846, 17.167], [4.266, 7.564, 23.194], [0.786, 9.098, 19.389], [0.758, 8.818, 21.61], [7.768, 3.568, 21.613], [10.213, 4.851, 17.313], [8.743, 10.346, 14.777], [3.584, 9.603, 17.699], [0.765, 0.845, 21.805], [2.512, 4.977, 22.1], [4.264, 6.091, 21.807], [3.004, 0.897, 16.952], [5.864, 4.648, 19.938], [6.017, 3.606, 23.568], [3.767, 2.38, 15.768], [7.768, 0.845, 21.802], [6.046, 3.419, 15.78], [4.012, 7.141, 16.492], [0.765, 3.567, 21.618], [2.512, 8.857, 23.562], [6.016, 6.416, 23.621], [7.768, 2.312, 23.196], [6.016, 4.978, 22.097], [5.63, 6.401, 17.72], [4.267, 8.816, 21.61], [0.046, 8.518, 15.863], [3.654, 1.951, 18.571], [7.801, 8.781, 18.999], [6.856, 9.906, 13.159], [9.512, 10.158, 19.985], [9.7, 4.808, 20.04], [7.767, 7.564, 23.193], [2.024, 8.366, 13.814], [9.512, 3.604, 23.572], [10.255, 10.464, 16.171], [9.349, 1.284, 18.734], [0.762, 7.565, 23.195], [4.549, 4.595, 17.636], [9.513, 6.412, 23.623], [9.516, 10.226, 22.096], [9.516, 1.161, 23.623], [0.763, 6.092, 21.807], [2.41, 3.473, 14.741], [6.983, 7.033, 19.176], [0.827, 0.097, 17.986], [7.426, 5.381, 11.981], [2.516, 3.607, 23.573], [0.765, 2.311, 23.2], [8.342, 4.192, 15.062], [8.975, 6.636, 15.774], [3.135, 6.164, 15.744], [9.762, 2.065, 16.798], [4.294, 7.456, 18.905], [9.691, 7.877, 18.667], [7.59, 8.85, 11.224], [7.523, 5.08, 17.583], [3.165, 10.313, 13.787], [4.625, 3.775, 16.162], [0.698, 3.948, 20.029], [2.819, 2.32, 13.028], [0.504, 7.24, 13.95], [0.355, 2.814, 18.897], [3.275, 7.957, 17.616], [0.918, 4.517, 13.626], [4.208, 10.34, 15.399], [1.725, 7.737, 18.151], [0.571, 5.91, 11.508], [7.123, 8.246, 15.062]]}, "run_times": ["melt and quench of 2 cells with the learned potential PET-MAD, 64 runs (164 atoms): 2,115 to 5,025 s each on 4 vCPUs (AMD EPYC, Intel Xeon).", "r²SCAN relaxation, 128 runs (164 atoms): 393 to 2,494 s each on 16 vCPUs (AMD EPYC, Intel Xeon).", "HSE06 single point, 4 runs (164 atoms): 397 to 763 s each on 16 vCPUs (AMD EPYC)."]}